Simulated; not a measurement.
{"formula": "C11H13N3O3", "space_group": "P-1", "property": "spin–orbit splittings at the band edges", "method": {"name": "r²SCAN with spin–orbit coupling", "program": "dft", "known_error": "In our tests on 11 semiconductors with no atom heavier than tellurium, r²SCAN's split-off energies were typically 5% under the measured ones (in Carrier and Wei, arXiv:cond-mat/0403409), while its gaps are usually too narrow, and its spin splittings have had only one test against measurement (Sakano et al., arXiv:1205.3005)."}, "notes": ["The bands, and so the gap, were made self-consistent with spin–orbit coupling, with no atom moved.", "The crystal has an inversion, which with time reversal keeps every level twofold, so no band's spins are split.", "Coordinates of k are in the reciprocal axes of the conventional cell.", "The remaining notes are on the crystal's structure and ground state.", "In a crystal of molecules, the gap in r²SCAN+rVV10 was typically 35 to 45% narrower than by G₀W₀ in our tests."], "structure": {"cell": {"a": 6.391, "b": 7.256, "c": 11.983, "alpha": 99.3, "beta": 97.42, "gamma": 89.5}, "sites": [["C", "2i", 0.0616, 0.2038, 0.4575], ["C", "2i", 0.0577, 0.2903, 0.5693], ["C", "2i", 0.1255, 0.5433, 0.2736], ["C", "2i", 0.1323, 0.6504, 0.3924], ["C", "2i", 0.1246, 0.825, 0.6174], ["C", "2i", 0.2957, 0.2566, 0.9241], ["C", "2i", 0.2808, 0.8964, 0.1954], ["C", "2i", 0.319, 0.6813, 0.4671], ["C", "2i", 0.3149, 0.7679, 0.5791], ["C", "2i", 0.3837, 0.7122, 0.1818], ["C", "2i", 0.4388, 0.3538, 0.8664], ["H", "2i", -0.0087, 0.585, 0.2179], ["H", "2i", 0.0545, 0.2971, 0.0106], ["H", "2i", 0.1068, 0.3938, 0.2729], ["H", "2i", 0.211, 0.1574, 0.4298], ["H", "2i", 0.203, 0.3125, 0.6279], ["H", "2i", 0.1114, 0.8827, 0.1674], ["H", "2i", 0.1529, 0.8997, 0.9357], ["H", "2i", 0.1228, 0.8911, 0.7052], ["H", "2i", 0.204, 0.6896, 0.8995], ["H", "2i", 0.301, 0.9597, 0.2853], ["H", "2i", 0.35, 0.9887, 0.1467], ["H", "2i", 0.4677, 0.6342, 0.4384], ["H", "2i", 0.4593, 0.7867, 0.6382], ["O", "2i", 0.0881, 0.7751, 0.9187], ["O", "2i", 0.1521, 0.3662, 0.9674], ["O", "2i", 0.3108, 0.0891, 0.9281], ["N", "2i", 0.3139, 0.5621, 0.2204], ["N", "2i", 0.4383, 0.4127, 0.1988], ["N", "2i", 0.4127, 0.5361, 0.8537]], "relaxed_in": "r²SCAN+rVV10", "starting_structure": "a measured one from the Crystallography Open Database"}, "values": {"r²SCAN_gap_without_the_coupling_eV": 4.17, "r²SCAN_gap_with_the_coupling_eV": 4.17, "valence_top_at": "near k = (−0.08, 0.33, 0.33)", "conduction_bottom_at": "near k = (0.29, 0.47, −0.1)", "valence_spin_splitting_meV": 0, "valence_spin_splitting_coefficient_α_eV_Å": 0, "conduction_spin_splitting_meV": 0, "conduction_spin_splitting_coefficient_α_eV_Å": 0}, "ground_state": {"method": "r²SCAN+rVV10", "program": "dft", "energy_above_hull_meV_per_atom": 203, "magnetic_order": "none"}, "notes_on_the_results": {"notes": ["Without the coupling, neither edge is a threefold level that lies clear of the other bands, so no split-off energy is given.", "The remaining notes are on the crystal's structure and ground state.", "Its volume ends 9% smaller than in the measured structure from which it began. The calculation leaves out thermal and zero-point expansion."]}, "run_times": {"this_property": ["r²SCAN single point, 2 runs (60 atoms): 5 s (24 k-points) and 30 s (80 k-points) on 16 vCPUs.", "r²SCAN single point with band energies, 2 runs (60 atoms, 24 k-points): 29 s (bands at 54 k-points) and 32 s (bands at 105 k-points) on 16 vCPUs (Intel Xeon).", "r²SCAN+SOC single point with band energies (60 atoms, 24 k-points, with a search for the band edges over many further k-points): 2.1 min on 16 vCPUs (Intel Xeon).", "Together these used 59 vCPU-minutes."]}}